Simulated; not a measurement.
{"formula": "LaZnGe", "space_group": "P6_3/mmc", "property": "orbital make-up of the electronic states", "method": {"name": "r²SCAN, with Löwdin's projections of the states", "program": "our DFT code", "known_error": "In our tests on 61 crystals, our DFT code and VASP agreed within 0.05 eV on a centre and 1 point on a share nine times in ten, but another choice of orbitals often changes a share by 10 to 60% of itself, and typically moves a centre by 0.1 eV, or by 0.3 for an early metal's d and 0.7 for a metal's p."}, "notes": ["Our DFT code projects the states on free atoms' orbitals, made orthogonal by Löwdin's method, and our own script averages over energy, so counts and shares are approximate.", "A shell's centre is the mean energy of the middle 80% of its filled states, over all its element's atoms, and its marks are the means around their 10% and 90% points. Its count includes its share of the bonds, so a formally empty shell has one too.", "In our tests against measurement (in arXiv:1505.05245 and arXiv:2007.11150), r²SCAN put the d states of Zn and Cd 1.6 to 3.2 eV too high.", "Energies are from the Fermi level, and states are counted down to −12 eV, or −17 for La 5d, Zn 3d, Ge 4s and Ge 4p. A shell may have gaps between its marks, so its centre is a mean and needn't be a level. Weight in a distant band can pull a mark far out, and the centre too.", "Densities of states are of both spins, and are converged to about 5%, except beside narrow peaks and in dips. Those at the Fermi level are averaged over about 0.1 eV, so beside a steep edge they take in its tail.", "The rest of the states lies in shells that aren't named, such as most elements' outer s, or in no orbital, as between the atoms. Most metals' empty p shells aren't projected on, so their neighbours' counts and shares take in part of that weight.", "The d shell of La is wide enough to take in part of the neighbours' states, so its weight in the filled states and at the Fermi level can be too high.", "The f shell of La is empty in the free atom, so its count is mixed in from other states, and its weight in the filled states and at the Fermi level depends much on the projection."], "values": {"filled_shells": {"La 5d": {"electrons_per_atom": 2.3, "centre_eV": -2.11, "lower_mark_eV": -7.2, "upper_mark_eV": -0.4}, "La 4f": {"electrons_per_atom": 0.1, "centre_eV": -1.73, "lower_mark_eV": -5.5, "upper_mark_eV": -0.4}, "Zn 3d": {"electrons_per_atom": 9.9, "centre_eV": -7.49, "lower_mark_eV": -7.7, "upper_mark_eV": -7.2}, "Ge 4s": {"electrons_per_atom": 1.5, "centre_eV": -8.59, "lower_mark_eV": -9.5, "upper_mark_eV": -4.9}, "Ge 4p": {"electrons_per_atom": 3.4, "centre_eV": -2.27, "lower_mark_eV": -5.1, "upper_mark_eV": -1.0}}, "states_at_the_fermi_level_per_eV_per_atom": 0.33, "mean_states_per_eV_per_atom_in_ranges_from_the_fermi_level": {"−1.5 to 0 eV": 0.57, "−0.3 to 0 eV": 0.29, "0 to 0.3 eV": 0.36, "0 to 1.5 eV": 0.45}, "shares_at_the_fermi_level_percent": {"La 5d": 74, "Ge 4p": 11, "La 4f": 4, "Zn 3d": 1, "Ge 4s": 1, "the rest": 10}, "states_at_the_fermi_level_per_eV_per_atom_of_its_element": {"La 5d": 0.72, "La 4f": 0.037, "Zn 3d": 0.011, "Ge 4s": 0.006, "Ge 4p": 0.1}}, "structure": {"cell": {"a": 4.312, "c": 17.263}, "sites": [["La", "2a", 0, 0, 0], ["La", "2b", 0, 0, 0.25], ["Zn", "4f", "1/3", "2/3", 0.1412], ["Ge", "4f", "1/3", "2/3", 0.6164]], "relaxed_in": "r²SCAN", "starting_structure": "a calculated one from the Alexandria database"}, "ground_state": {"method": "r²SCAN", "program": "our DFT code", "energy_above_hull_meV_per_atom": 0, "magnetic_order": "none"}, "notes_on_the_results": {"notes": ["Within 1.5 eV of the Fermi level the density of states, per eV and atom and averaged over about 0.1 eV, is highest (1.31) at −1.30 eV. It stays above half of that from −1.78 to −1.12 eV, which reaches beyond those 1.5 eV. Within 1.5 eV of the Fermi level it is lowest (0.16) at +1.00 eV."]}, "run_times": {"this_property": ["Our DFT code, r²SCAN single point with density of states (12 atoms, 300 k-points, 1,296-point k-mesh for the density of states): 23 s on 16 vCPUs (AMD EPYC)."]}}